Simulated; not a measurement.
{"formula": "Y6Co2Ga", "space_group": "Immm", "property": "orbital make-up of the electronic states", "method": {"name": "r²SCAN, with Löwdin's projections of the states", "program": "our DFT code", "known_error": "In our tests on 61 crystals, our DFT code and VASP agreed within 0.05 eV on a centre and 1 point on a share nine times in ten, but another choice of orbitals often changes a share by 10 to 60% of itself, and typically moves a centre by 0.1 eV, or by 0.3 for an early metal's d and 0.7 for a metal's p."}, "notes": ["Our DFT code projects the states on free atoms' orbitals, made orthogonal by Löwdin's method, and our own script averages over energy, so counts and shares are approximate.", "A shell's centre is the mean energy of the middle 80% of its filled states, over all its element's atoms, and its marks are the means around their 10% and 90% points. Its count includes its share of the bonds, so a formally empty shell has one too.", "Energies are from the Fermi level, and states are counted down to −12 eV, or −17 for Y 4d, Ga 4s and Ga 4p. A shell may have gaps between its marks, so its centre is a mean and needn't be a level. Weight in a distant band can pull a mark far out, and the centre too.", "Densities of states are of both spins, and are converged to about 5%, except beside narrow peaks and in dips. Those at the Fermi level are averaged over about 0.1 eV, so beside a steep edge they take in its tail.", "The rest of the states lies in shells that aren't named, such as most elements' outer s, or in no orbital, as between the atoms. Most metals' empty p shells aren't projected on, so their neighbours' counts and shares take in part of that weight.", "The d shell of Y is wide enough to take in part of the neighbours' states, so its weight in the filled states and at the Fermi level can be too high.", "The remaining notes are on the crystal's structure and ground state.", "r²SCAN puts the magnetic metals Cr, Fe and Co too low in energy beside many of their compounds, so one that has been made can seem unstable, most of all where that element is among its competing phases.", "r²SCAN can give a metal moments that are too large, or that the real one lacks, and can choose the wrong order."], "caution": "The crystal's structure or ground state is in some doubt; see the notes after the results.", "values": {"filled_shells": {"Y 4d": {"electrons_per_atom": 2.1, "centre_eV": -1.51, "lower_mark_eV": -3.3, "upper_mark_eV": -0.4}, "Co 3d": {"electrons_per_atom": 7.9, "centre_eV": -1.95, "lower_mark_eV": -3.2, "upper_mark_eV": -0.8}, "Ga 4s": {"electrons_per_atom": 1.2, "centre_eV": -6.17, "lower_mark_eV": -6.7, "upper_mark_eV": -4.0}, "Ga 4p": {"electrons_per_atom": 2.6, "centre_eV": -1.63, "lower_mark_eV": -3.1, "upper_mark_eV": -0.6}}, "states_at_the_fermi_level_per_eV_per_atom": 0.65, "mean_states_per_eV_per_atom_in_ranges_from_the_fermi_level": {"−1.5 to 0 eV": 1.01, "−0.3 to 0 eV": 0.55, "0 to 0.3 eV": 0.7, "0 to 1.5 eV": 1.19}, "shares_at_the_fermi_level_percent": {"Y 4d": 58, "Co 3d": 24, "Ga 4p": 4, "the rest": 15}, "states_at_the_fermi_level_per_eV_per_atom_of_its_element": {"Y 4d": 0.56, "Co 3d": 0.69, "Ga 4s": 0.022, "Ga 4p": 0.21}}, "structure": {"cell": {"a": 9.421, "b": 9.618, "c": 9.881}, "sites": [["Y", "8l", 0, 0.2955, 0.2276], ["Y", "8m", 0.2021, 0, 0.1803], ["Y", "8n", 0.2847, 0.3173, 0], ["Co", "4g", 0, 0.1174, 0], ["Co", "4i", 0, 0, 0.3907], ["Ga", "2b", 0, 0.5, 0.5], ["Ga", "2d", 0.5, 0, 0.5]], "relaxed_in": "r²SCAN", "starting_structure": "a calculated one from the Materials Project"}, "ground_state": {"method": "r²SCAN", "program": "our DFT code", "energy_above_hull_meV_per_atom": 19, "magnetic_order": "antiferromagnetic", "kind_of_order_is_decided_in_this_method": false}, "notes_on_the_results": {"notes": ["Within 1.5 eV of the Fermi level the density of states, per eV and atom and averaged over about 0.1 eV, is highest (1.61) at +1.10 eV. Within 1.5 eV of the Fermi level it is lowest (0.53) at −0.10 eV.", "The remaining notes are on the crystal's structure and ground state.", "The magnetic order is undecided, since the lowest states are too close to rank with confidence."]}, "run_times": {"this_property": ["Our DFT code, r²SCAN single point with density of states (36 atoms, 4×4×4 k-mesh, 7×7×7 k-mesh for the density of states, spin-polarised): 16 min on 16 vCPUs (AMD EPYC)."]}}